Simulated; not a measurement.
{"step": "Al(iPr-amd)I2* → Al(iPr-amd)I* + I*", "abbreviations": {"iPr-amd": "N,N'-diisopropylacetamidinate, C8H17N2"}, "face": "η₂-CuAl(001)", "about": "Part of a network of reactions for the thermal atomic layer deposition of CuAl on itself. The slab was cut from the crystal at rev-vdW-DF2's lattice (a = 12.064, b = 4.085, c = 6.914 Å), and is 11.3 Å thick, with its lowest 70% of atoms held and Al and Cu outermost. That cell is monoclinic, with β = 124.9°. In rev-vdW-DF2 it had the lowest surface energy of 43 endings of 6 low-index faces that aren't polar, each in its smallest cell, at chemical potentials midway between those of the film's equilibria with its two neighbouring solids. In rev-vdW-DF2's tests of this slab with Cl, CO and an adatom, a finer k-mesh than the energies' moved an energy of adsorption by up to 0.02 eV (1.6%), a wider cell (where the site was the same) by 0.01 eV (1.1%), and more held layers by 0.05 eV (3.6%), where the percentages are of those energies' mean size. The film is taken to be this form of the crystal, though it may grow in another, or be amorphous.", "method": "Plane-wave PAW DFT in our DFT code. rev-vdW-DF2 made the structures and vibrations, from starts that learned potentials proposed, and r²SCAN+rVV10, optB88-vdW and RPBE are single points on those structures. optB88-vdW is close kin to rev-vdW-DF2, so their agreement shows little, and RPBE has no dispersion, so it binds large fragments too weakly. A star marks what is adsorbed. Each fragment is alone in its cell on a clean face, where a film that grows is crowded and rough. Energies are electronic, with no zero-point energy unless they say so. The slab is Al72Cu66, with its lowest 96 atoms held, in a cell of 1.48 nm² by 30 Å, with a dipole correction. Its k-mesh is 2×2 shifted for structures and 3×3 shifted for energies, which are extrapolated from a Gaussian smearing of 0.2 eV. Each energy had a search for lower electronic states. rev-vdW-DF2's also tested for a magnet, and the other methods have spin only where it found one. Wavenumbers are with the slab held still, so by the reduced mass the stretch of a bond to one of its atoms is too low, by up to about half where that atom is much the lighter. Reactants and products are each at their lowest found, and apart, from runs that aren't among those timed here. Free molecules and solids were relaxed in rev-vdW-DF2 too, in cells and meshes of their own, and each method has one cutoff for them and the slab. Atoms count as bonded within 1.22 times the sum of their covalent radii plus 0.1 Å, and hollows of different stacking aren't told apart.", "search": "The learned potential PET-MAD began 18 scans and 40 guesses with the bonds half made, and refined the lowest, which it also tried at 24 other places. Another learned potential climbed from 32 copies of the lowest tops. DFT tried 3 of the lowest paths, and a lower one may exist. Moves between sites and conformers are taken to be faster than the step. One calculator jumped between all these structures, which is the likely cause of any warning on its trajectory's energy.", "known_errors": ["Against 15 barriers of small molecules on Ru, Rh, Ir and NiAl, derived from measurements (three are those of functionals that match molecular beams, one of them RPBE), the mean absolute error was 0.41 eV (46% of the mean size) in rev-vdW-DF2, 0.50 (55%) in r²SCAN+rVV10, 0.35 (39%) in optB88-vdW and 0.16 (18%) in RPBE. On average rev-vdW-DF2 put the 7 from the gas 0.56 eV (77%) too low, the 5 splittings on the surface 0.29 eV (31%) too low and the 3 recombinations 0.28 eV (22%) too high. In rev-vdW-DF2, 29 differences between them of over 0.2 eV (0.87 on average) were 58% off, and 86% had the right sign. So rev-vdW-DF2 missed our pass mark (0.2 eV and 25%, with differences under 50% off and 85% right in sign). RPBE met it. Trends between faces are barely tested. No measured case had a halogen, a precursor or a large ligand, or was on Mo or a silicide.", "In all 26 whole reactions that were checked against tabulated enthalpies (of metal halides, carbonyls and RuO₄), all four methods put the way from the gaseous precursor to the film too far uphill, by a mean 1.6 to 1.9 eV a molecule (47% to 57% of the mean size). Their spread doesn't show this error, and how it's shared among the steps is unknown.", "A random 162 steps were searched again on PET-MAD alone, about three times as hard and from another seed. In rev-vdW-DF2 its top was over 0.1 eV lower (about 14% of a typical barrier) in 24, and that much higher in 11. Only 10 of the lower ones were converged saddles that lead to the products, and those were at most 0.5 eV lower.", "As a test of the program alone, VASP made r²SCAN+rVV10 single points on the same structures for 1099 steps of smaller fragments without spin. Its barriers differed from our DFT code's by a mean 0.004 eV (0.6% of their mean size), and by at most 0.03."], "outcome": "On the lowest proposed path DFT found no saddle, and its start relaxed straight to the products. The top is no stationary point: DFT relaxed it with its reacting coordinates held where PET-MAD's path was highest, and with springs on any other bond within the adsorbate that was about to part.", "top_above_the_reactants_eV": {"rev-vdW-DF2": 0.02, "r²SCAN+rVV10": 0.0, "optB88-vdW": 0.03, "RPBE": 0.07, "range": "0.07 eV, of values near zero (0.03 eV without RPBE)"}, "top_above_the_free_molecule_eV": {"rev-vdW-DF2": -1.97, "r²SCAN+rVV10": -2.07, "optB88-vdW": -2.13, "RPBE": 0.13, "range": "2.26 eV, 143% of their mean size (0.16 eV without RPBE)", "signs": "differ, but only by RPBE's"}, "reaction_energy_eV": {"rev-vdW-DF2": -0.48, "r²SCAN+rVV10": -0.44, "optB88-vdW": -0.55, "RPBE": -0.15, "range": "0.40 eV, 99% of their mean size (0.11 eV without RPBE)", "signs": "agree"}, "rates": {"about": "By transition-state theory, at kT/h over the highest in free energy of the top and the two sides, with no tunnelling, diffusion or count of equivalent paths. Where two fragments meet, a constant is per site, and is to be multiplied by both coverages. The adsorbate's atoms vibrate harmonically on a rigid slab, with imaginary modes and those under 50 cm⁻¹ raised to that, which understates the entropy of what is loosely bound.", "°C": [200, 300, 400], "forward": {"rev-vdW-DF2_zero_point_change_to_the_top_eV": -0.03, "rev-vdW-DF2_prefactor_over_the_top_at_300_°C_per_s": "2.5e+12", "log10_rate_constant_per_s": {"rev-vdW-DF2": [12.5, 12.5, 12.5], "r²SCAN+rVV10": [12.7, 12.7, 12.6], "optB88-vdW": [12.4, 12.4, 12.4], "RPBE": [12.0, 12.1, 12.1], "range": [0.7, 0.6, 0.5], "range_without_RPBE": [0.3, 0.3, 0.2]}}, "backward": {"rev-vdW-DF2_zero_point_change_to_the_top_eV": 0.02, "rev-vdW-DF2_prefactor_over_the_top_at_300_°C_per_s": "6.6e+13", "log10_rate_constant_per_s": {"rev-vdW-DF2": [8.2, 9.2, 9.9], "r²SCAN+rVV10": [8.9, 9.8, 10.4], "optB88-vdW": [7.4, 8.6, 9.4], "RPBE": [11.2, 11.7, 12.0], "range": [3.8, 3.1, 2.6], "range_without_RPBE": [1.5, 1.2, 1.0]}}, "from_the_gas": {"about": "Of an ideal gas that is trapped at every collision, and then either leaves or takes this step, on 15 sites a nm².", "collisions_per_site_and_s_at_10_Pa": [3900.0, 3600.0, 3300.0], "log10_chance_per_collision": {"rev-vdW-DF2": [0.0, 0.0, 0.0], "r²SCAN+rVV10": [0.0, 0.0, 0.0], "optB88-vdW": [0.0, 0.0, 0.0], "RPBE": [-9.4, -9.0, -8.7], "range": [9.4, 9.0, 8.7], "range_without_RPBE": [0.0, 0.0, 0.0]}}}, "in_rev-vdW-DF2": {"apart": {"Al(iPr-amd)I2*": "Al to 2 Al and 1 Cu; N to 1 Al; I to 1 Al (×2)", "Al(iPr-amd)I*": "Al to 2 Al and 1 Cu; C to 1 Al; N to 1 Al (×2)", "I*": "I to 2 Al"}, "along_the_path": {"top": {"eV_against_the_top_on_the_structures_mesh": 0.0, "parting_Al1–I29_Å": 3.17, "bonded": "Al to 2 Al and 1 Cu; N to 1 Al; I to 1 Al (×2)"}, "after": {"eV_against_the_top_on_the_structures_mesh": -0.08, "parting_Al1–I29_Å": 4.85, "bonded": "Al to 2 Al and 1 Cu; N to 1 Al; I to 2 Al; I to 1 Al"}}, "at_the_top": {"bonds_to_the_slab_Å": {"Al1–Cu(s)": [2.34], "Al1–Al(s)": [2.97, 3.15], "N7–Al(s)": [2.09], "I29–Al(s)": [2.71], "I30–Al(s)": [2.92]}, "own_bonds_Å": {"Al1–C6": 2.48, "C2–C6": 1.5, "Al1–N7": 2.13, "C6–N7": 1.4, "N7–C8": 1.51, "C8–C10": 1.53, "C8–C14": 1.53, "Al1–N18": 1.99, "C6–N18": 1.31, "N18–C19": 1.47, "C19–C21": 1.53, "C19–C25": 1.53, "Al1–I29": 3.17, "Al1–I30": 2.69}, "bader_charge_e": -0.56, "bader_charges_e": {"Al1": 1.91, "C2": 0.01, "C6": 0.93, "N7": -1.43, "C8": 0.31, "C10": 0.01, "C14": 0.02, "N18": -1.34, "C19": 0.35, "C21": 0.01, "C25": 0.02, "I29": -0.72, "I30": -0.73}, "work_function_eV": {"clean": 4.1, "with_it": 3.37}, "d_band_centre_of_the_bonded_atoms_when_clean_eV": -3.42, "largest_move_of_a_slab_atom_Å": 0.3, "wavenumbers_cm-1": "21 26 42 49 54 64 73 75 91 96 100 122 128 136 151 163 175 192 207 215 222 245 274 279 307 310 374 382 412 437 471 505 533 609 654 761 816 865 895 901 905 918 931 961 1003 1035 1090 1107 1118 1138 1148 1158 1236 1270 1309 1334 1338 1342 1343 1349 1365 1365 1399 1419 1425 1427 1434 1435 1441 1445 1451 1455 1528 2905 2909 2925 2936 2945 2954 2954 2985 2995 3003 3008 3012 3016 3019 3036 3042 3073", "structure_Å": "Al1 0.00 0.00 2.20; C2 -1.46 3.47 3.44; H3 -2.30 3.77 2.81; H4 -0.65 4.20 3.28; H5 -1.76 3.52 4.50; C6 -1.00 2.09 3.09; N7 -1.76 1.19 2.33; C8 -3.10 0.83 2.92; H9 -3.43 -0.04 2.32; C10 -4.17 1.93 2.81; H11 -4.07 2.48 1.86; H12 -5.17 1.47 2.84; H13 -4.10 2.66 3.63; C14 -2.98 0.40 4.39; H15 -3.95 0.00 4.73; H16 -2.73 1.26 5.03; H17 -2.22 -0.37 4.54; N18 0.16 1.57 3.41; C19 1.18 2.33 4.17; H20 0.69 3.23 4.56; C21 2.32 2.77 3.25; H22 2.82 1.89 2.80; H23 3.07 3.34 3.82; H24 1.95 3.41 2.44; C25 1.64 1.50 5.36; H26 2.35 2.09 5.97; H27 2.16 0.58 5.03; H28 0.79 1.21 5.99; I29 2.90 -1.14 2.79; I30 -0.99 -2.40 2.93; Cu(s) 0.40 0.05 -0.10; Al(s) -1.67 1.51 0.27; Al(s) -0.30 -2.32 0.10; Al(s) 2.45 -1.38 0.12"}}, "notes": ["Whatever has over nine atoms other than H is in a wider cell than the rest. Each energy is taken against its own cell's clean slab.", "Another path has a saddle in rev-vdW-DF2, at +0.21 eV from this top.", "No barrier was sought between the gas and its adsorbed state."], "run_times": ["a search for a fragment's poses with the learned potential PET-MAD (168 atoms): 1,613 s on 16 vCPUs (AMD EPYC).", "a search for a step's saddles with the learned potential PET-MAD (168 atoms): 3,690 s on 16 vCPUs (Intel Xeon).", "rev-vdW-DF2 search for a saddle and its ends in our DFT code, with the learned potential PET-MAD choosing the steps, 2 runs (168 atoms): 1,568 to 1,716 s each on 16 vCPUs (AMD EPYC, Intel Xeon).", "rev-vdW-DF2 relaxation of a slab in our DFT code (138 atoms): 83 s on 16 vCPUs (AMD EPYC).", "rev-vdW-DF2 single point on a slab in our DFT code, with a search for lower electronic states, 2 runs (138 atoms): 58 to 892 s each on 16 vCPUs (AMD EPYC, Intel Xeon).", "r²SCAN+rVV10 single point on a slab in our DFT code, with a search for lower electronic states, 2 runs (138 to 168 atoms): 311 to 1,221 s each on 16 vCPUs (AMD EPYC, Intel Xeon).", "optB88-vdW single point on a slab in our DFT code, with a search for lower electronic states, 2 runs (138 to 168 atoms): 110 to 238 s each on 16 vCPUs (AMD EPYC, Intel Xeon).", "RPBE single point on a slab in our DFT code, with a search for lower electronic states, 2 runs (138 to 168 atoms): 166 to 191 s each on 16 vCPUs (Intel Xeon).", "searches for saddles and their ends with a learned potential, and not DFT (168 atoms): 38 s on one shared H100.", "a run of our DFT code that needed more memory (168 atoms): 818 s on 16 vCPUs (AMD EPYC).", "rev-vdW-DF2 single point on a slab in our DFT code, with a search for lower electronic states (168 atoms): 328 s on 32 vCPUs (AMD EPYC).", "rev-vdW-DF2 force constants of an adsorbate by finite differences in our DFT code, 5 runs (168 atoms): 1,288 to 4,124 s each on 16 vCPUs (AMD EPYC, Intel Xeon)."]}